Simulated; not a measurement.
{"fragment": "MoO(OH)Br2", "formula": "MoHO2Br2", "face": "Mo₃Si(110)", "about": "Part of a network of reactions for the thermal atomic layer deposition of Mo3Si on itself. The slab was cut from the crystal at rev-vdW-DF2's lattice (a = 4.891 Å), and is 6.7 Å thick, with its lowest 44% of atoms held and Si outermost. In rev-vdW-DF2 it had the lowest surface energy of 15 endings of 5 low-index faces that aren't polar, each in its smallest cell, at chemical potentials midway between those of the film's equilibria with its two neighbouring solids. In rev-vdW-DF2's tests of this slab with Cl, CO and an adatom, a finer k-mesh than the energies' moved an energy of adsorption by up to 0.008 eV (0.5%), a wider cell (where the site was the same) by 0.005 eV (0.3%), and more held layers by 0.05 eV (3.1%), where the percentages are of those energies' mean size.", "method": "Plane-wave PAW DFT. rev-vdW-DF2 made the structures and vibrations, from starts that learned potentials proposed, and r²SCAN+rVV10, optB88-vdW and RPBE are single points on those structures. optB88-vdW is close kin to rev-vdW-DF2, so their agreement shows little, and RPBE has no dispersion, so it binds large fragments too weakly. A star marks what is adsorbed. Each fragment is alone in its cell on a clean face, where a film that grows is crowded and rough. Energies are electronic, with no zero-point energy unless they say so. The slab is Mo48Si24, with its lowest 32 atoms held, in a cell of 1.35 nm² by 22.5 Å, with a dipole correction. Its k-mesh is 2×2 shifted for structures and 3×3 shifted for energies, which are extrapolated from a Gaussian smearing of 0.2 eV. Each energy had a search for lower electronic states. rev-vdW-DF2's also tested for a magnet, and the other methods have spin only where it found one. Free molecules and solids were relaxed in rev-vdW-DF2 too, in cells and meshes of their own, and each method has one cutoff for them and the slab. Atoms count as bonded within 1.22 times the sum of their covalent radii plus 0.1 Å, and hollows of different stacking aren't told apart. Wavenumbers are with the slab held still, so by the reduced mass the stretch of a bond to one of its atoms is too low, by up to about half where that atom is much the lighter.", "search": "The learned potential PET-MAD relaxed 112 starts, which were made by docking it at random sites. It then tried 96 changes to the lowest. Another learned potential relaxed 144 more starts. DFT relaxed 5 of the proposed structures.", "known_errors": ["Against 9 binding energies of H, O and small molecules on Ru, Rh and Ir, derived from measurements, the mean absolute error was 0.33 eV (29% of the mean size) in rev-vdW-DF2, 0.49 (43%) in r²SCAN+rVV10, 0.33 (29%) in optB88-vdW and 0.29 (25%) in RPBE. In rev-vdW-DF2, all of them were too strong. RPBE's error is mostly that of NH₃ and two alkanes, which it binds too weakly or not at all. In rev-vdW-DF2, 7 differences between them of over 0.2 eV (0.61 on average) were 25% off, and 100% had the right sign. So rev-vdW-DF2 missed our pass mark (0.2 eV and 25%, with differences under 50% off and 85% right in sign). Trends between faces are barely tested. No measured case had a halogen, a precursor or a large ligand, or was on Mo or a compound.", "In all 26 whole reactions that were checked against tabulated enthalpies (of metal halides, carbonyls and RuO₄), all four methods put the way from the gaseous precursor to the film too far uphill, by a mean 1.6 to 1.9 eV a molecule (47% to 57% of the mean size). Their spread doesn't show this error, and how it's shared among the steps is unknown.", "A random 75 early fragments were searched again, about three times as hard and from another seed. In rev-vdW-DF2 that found a state over 0.1 eV lower (3% of a mean formation energy) in 6 of them, by at most 0.8 eV. The larger ones among them had had about 50 to 65 starts on PET-MAD, where later ones have 112."], "first_starts_that_became_something_else_on_PET-MAD": {"MoO(OH)Br* + Br*": 15, "MoOBr2* + OH*": 3}, "formation_energy_eV": {"reaction": "Mo(solid) + 2 HBr(g) + 2 H2O(g) → MoO(OH)Br2* + 2.5 H2(g)", "rev-vdW-DF2": -4.03, "r²SCAN+rVV10": -4.19, "optB88-vdW": -4.29, "RPBE": -2.28, "range": "2.01 eV, 54% of their mean size (0.26 eV without RPBE)", "signs": "agree"}, "in_rev-vdW-DF2": {"bonded": "Mo to 3 Mo and 2 Si; Br to 1 Mo (×2); O to 1 Si; O to 1 Mo and 1 Si", "bonds_to_the_slab_Å": {"Mo1–Si(s)": [2.4, 2.91], "Mo1–Mo(s)": [2.81, 2.84, 3.01], "Br2–Mo(s)": [2.85], "Br3–Mo(s)": [2.97], "O4–Si(s)": [1.77], "O6–Si(s)": [1.74], "O6–Mo(s)": [2.18]}, "own_bonds_Å": {"Mo1–Br2": 2.75, "Mo1–Br3": 2.69, "Mo1–O4": 2.18, "O4–H5": 0.99, "Mo1–O6": 2.04}, "bader_charge_e": -2.15, "bader_charges_e": {"Mo1": 0.91, "Br2": -0.5, "Br3": -0.47, "O4": -1.33, "H5": 0.57, "O6": -1.33}, "work_function_eV": {"clean": 4.7, "with_it": 4.87}, "d_band_centre_of_the_bonded_atoms_when_clean_eV": -0.33, "largest_move_of_a_slab_atom_Å": 0.14, "poses_and_their_eV_above_it_on_the_structures_mesh": [["Mo to 3 Mo and 2 Si; Br to 1 Mo (×2); O to 1 Si; O to 1 Mo and 1 Si", 0.0], ["Mo to 3 Mo and 2 Si; Br to 1 Mo; O to 1 Mo; O to 1 Si", 0.26], ["Mo to 4 Mo and 2 Si; Br to 1 Mo (×2); O to 1 Si; O to 2 Mo and 1 Si", 0.38], ["Mo to 2 Mo and 2 Si; Br to 1 Mo (×2); O to 1 Si; O to 1 Mo and 1 Si", 0.47], ["Mo to 2 Mo and 2 Si; Br to 1 Si; Br to 1 Mo; O to 1 Mo; O to 1 Si", 0.66]], "structure_Å": "Mo1 0.00 0.00 1.07; Br2 0.30 -2.51 2.17; Br3 -2.48 0.09 2.09; O4 2.07 -0.16 1.73; H5 2.18 -1.06 2.14; O6 -0.20 2.03 1.14; Mo(s) 0.74 -0.77 -1.54; Mo(s) -1.29 0.65 -1.57; Mo(s) 1.13 2.00 -0.59; Si(s) 2.75 0.03 0.11; Si(s) -1.41 -1.58 -0.05; Mo(s) 0.32 -3.48 -0.50; Mo(s) -3.74 -0.59 -0.52; Si(s) -1.29 2.87 0.08"}, "run_times": ["a search for a fragment's poses with the learned potential PET-MAD (78 atoms): 806 s on 16 vCPUs (AMD EPYC).", "relaxations with a learned potential, and not DFT (78 atoms): 20 s on one shared H100.", "rev-vdW-DF2 relaxation of a slab, 6 runs (72 to 78 atoms): 31 to 233 s each on 16 vCPUs (AMD EPYC).", "rev-vdW-DF2 single point on a slab, with a search for lower electronic states, 3 runs (72 to 78 atoms): 19 to 353 s each on 16 vCPUs (AMD EPYC).", "r²SCAN+rVV10 single point on a slab, with a search for lower electronic states, 2 runs (72 to 78 atoms): 95 to 196 s each on 16 vCPUs (AMD EPYC).", "optB88-vdW single point on a slab, with a search for lower electronic states, 2 runs (72 to 78 atoms): 30 to 80 s each on 16 vCPUs (AMD EPYC).", "RPBE single point on a slab, with a search for lower electronic states, 2 runs (72 to 78 atoms): 39 to 54 s each on 16 vCPUs (AMD EPYC).", "rev-vdW-DF2 force constants of an adsorbate by finite differences in the DFT code (78 atoms): 788 s on 16 vCPUs (AMD EPYC)."]}